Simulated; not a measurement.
{"film": "amorphous InGaZnO₄ (cooled at 3 K/ps)", "defect": "an oxygen vacancy", "series": "Oxygen vacancies in amorphous InGaZnO₄ (cooled at 3 K/ps), from site to site", "method": "Plane-wave PAW DFT in our DFT code, at the one k-point (¼, ¼, ¼) and at the film's own fixed lattice. r²SCAN found the structures, with the middle of a smooth cutoff at 330 eV in the searches and then at 540 eV. HSE06, DD-PBE0 and HISS are single points at those structures, at 510 eV. DD-PBE0 has 1/ε∞ = 0.275 of exact exchange, by the film's calculated ε∞, and HISS is a double range-separated hybrid. An even number of electrons was relaxed without spin, and then tested for a lower magnetic state in r²SCAN, but in the hybrids only at saddles with a narrow gap. \"HSE06, relaxed\" is no single point, but has each structure converged again in HSE06. At each charge DFT relaxed starting structures about the site, and for a full shell that stayed there a learned potential proposed more. The lowest form at the site was taken, which needn't be the lowest in the cell. Where hops were searched, it then settled, step by step, into any lower minimum that it reaches with its electrons kept, either over less than 0.2 eV or, if that minimum is no hop away, by a way no higher than its lowest hop. Values are for the settled form unless they say otherwise. A vacancy lies at that O site of the perfect film which is left over when all O are matched to those by the least movement, so it can move while trapped electrons stay on some of the same metals. An ionised one often settles at another site, and its main level then includes that move. Annealing, which wasn't done, would let an ionised one find lower sites and the glass close up further about it, and so raise its levels. A formation energy has the Fermi level at the conduction edge, counts O from ½O₂ and H from ½H₂ at rest, and has Kumagai and Oba's correction for a charge's images. A level (q/q′) is the Fermi level at which those charges tie. Levels are counted from the same method's conduction edge in the perfect cell, with its atoms at rest, so a negative one is in the gap and a positive one in the band. That edge is at Γ, from a 2×2×2 mesh. Electrons that spread over more than a quarter of the atoms are the band's, and give no value. Atoms' shares and charges, lengths and harmonic wavenumbers are r²SCAN's. A free energy adds the ideal gas and three modes for each atom that comes or goes, and no other change in the film's vibrations or edges. To see whether the glass itself had relaxed, each full shell's form was undone, with any missing O put back in the best of up to 25 holes. A form one hop away wasn't, and may include such a gain. It's the end of one of the lowest few hops, and others may end lower. In, Ga and Zn count as bonded to O within 2.65, 2.35 and 2.5 Å, and to H within 2.45, 2.2 and 2.25. A bond to O is broken or made if it passes that by 0.15 Å on both sides. Coordinates are in Å from the O, the vacant site, the H or the middle of two H.", "film's_making": "The film is modelled by 8 cubic, periodic and stoichiometric cells of 168 atoms, with no surface and no hydrogen of their own. A learned potential cooled each from a melt, at 3 K/ps from 1,900 to 700 K, at no pressure. r²SCAN relaxed the cells to zero pressure, though a cube keeps a shear stress of about 1 GPa, and aged them: it put a vacancy (neutral, and +2) or a proton at each O, or a hydride beside each metal atom, relaxed, undid that and relaxed again, and kept any form that was over 0.04 eV lower with no O–O or metal–metal bond. A wider search can still find lower ones. A sputtered or ALD film isn't made so, and its structure may differ.", "known_errors": "At 34 sites r²SCAN's search was repeated with twice the effort and another seed. Of their 60 forms, 49 kept their energy within 0.05 eV. Seven came out lower, by up to 0.4 eV (about 30% of r²SCAN's gap), and four higher, by up to 0.75. Forms in five compositions were relaxed again in cells eight times as large, in r²SCAN at the lower cutoff and with no new search. Some bare vacancies then gave their electrons to the band, and fell by 0.4 to 1.5 eV (30% of r²SCAN's gap or more), so the small cell can hold forms that a film wouldn't. They were all three neutral ones whose filled level lay within 0.3 eV of the conduction edge, three of 13 from there to 0.7, and seven of nine at +1 within 0.6, but none of 13 deeper forms. With electrons kept at the defect, 39 levels moved by 0.05 eV (root mean square; 4% of that gap), and 81 formation energies by 0.06, but 20 others, in which more than five atoms move over 0.5 Å, by 0.18 (15%). At the same structures, 16 r²SCAN levels differed in VASP by 0.04 eV, and 40 formation energies by 0.07 (root mean squares; 3 and 5% of the gap). From each method's conduction edge, 29 levels lay on average 0.57 eV higher in r²SCAN than in the RPA with G₀W₀'s edge, and 0.40 higher in HSE06 (19 and 14% of G₀W₀'s gap). DD-PBE0's and HISS's differed from the RPA's by 2 and 5% of it (root mean squares), though their gaps are 17% wider. Where the ionised vacancy barely stays at its site, how far it settles depends on the search. ", "lab_check": "We found no measured thermodynamic level or formation energy of this defect in an amorphous film, so those and their trends with composition are unchecked. In crystalline ZnO, each method makes the vacancy deep, with no stable +1 charge, as is observed. Its filled level's depth there was 32% (1.0 eV) less than its absorption peak's energy in HSE06, which misses our bar of 0.8 eV, and 9 to 11% less in DD-PBE0 and HISS. With no bar set, 53 neutral vacancies' filled levels in amorphous InGaZnO₄ were compared with the mean optical depths of states in two sorts of transistor, which were put down to vacancies only by comparison with DFT. On average HSE06's were 17 and 31% too shallow, DD-PBE0's 36 and 13% too deep, and HISS's within 15%. HSE06's gap of amorphous InGaZnO₄ is 21% under measured ones, and DD-PBE0's and HISS's are 8 to 9% over.", "cell": {"atoms": "In24 Ga24 Zn24 O96", "side_Å": 12.95, "film's_density_g/cm³": 5.88}, "site": "cell 2, site 154 (InGa2), an O that was chosen at random, apart from its cell's others", "that_O_in_the_perfect_film": {"its_metals_(and_how_many_O_each_has)": "Ga at 1.84 Å (4 O), Ga at 1.86 Å (4 O), In at 2.20 Å (6 O)", "Bader_charge_e": -1.32, "electron's_potential_energy_over_the_mean_at_O_eV": -0.48, "atoms_within_3.5_Å_xyz": "O 0.00 0.00 0.00; Ga -0.69 1.07 -1.33; Ga -0.27 -1.81 -0.34; In 1.49 0.55 1.53; O -2.52 0.90 -1.11; O 1.37 -1.53 2.08; O -1.58 -1.96 -1.60; O -0.06 0.47 -2.96; O 1.36 -2.62 -0.73; In -2.92 0.51 0.95; O 1.48 2.62 0.90; O 3.18 0.15 0.42; O -0.55 2.93 -1.24; O -0.90 -2.96 1.01; O -2.03 -0.45 2.53; O 0.29 1.05 3.21"}, "cell's_gap_eV": {"r²SCAN": 1.56, "HSE06": 2.73, "DD-PBE0": 3.67, "HISS": 3.66, "HSE06, relaxed": 2.78}, "calculated_static_permittivity_in_the_correction": 12.8, "charges": [{"charge": "+2", "starting_structures": "29, of which 10 went to another place or bonding", "has_settled_at_another_O_site": {"its_metals_(and_how_many_O_each_has)": "Ga at 1.85 Å (4 O), In at 2.13 Å (5 O), In at 2.19 Å (6 O), Zn at 2.38 Å (5 O)", "Bader_charge_e": -1.3, "electron's_potential_energy_over_the_mean_at_O_eV": -0.23}, "from_the_chosen_site_Å": 2.89, "film's_change": {"furthest_move": "O by 2.97 Å", "move_over_0.5_Å": "6 O, 5 Zn, 2 Ga and 2 In", "bonds_broken": "4 In–O, 2 Ga–O and 6 Zn–O", "bonds_made": "2 In–O, 3 Ga–O and 6 Zn–O"}, "atoms_within_3.5_Å_xyz": "O -0.68 1.17 1.24; In -1.15 -1.94 -0.75; In -0.85 -0.60 2.25; Zn -0.02 2.50 -0.09; O 1.91 2.04 -0.03; Ga 2.83 0.48 -0.20; O 0.85 -2.73 -0.39; O 2.61 -0.79 1.13; O -1.63 -2.20 1.23; O -2.58 -0.57 -1.50; O 2.57 -0.50 -1.83; O -1.64 2.58 -1.14; O -0.38 -1.85 -2.69; Ga 1.20 -0.94 -3.03", "formation_energy_eV": {"r²SCAN": 3.6, "HSE06": 3.82, "DD-PBE0": 4.66, "HISS": 4.9, "HSE06, relaxed": 3.88}, "of_which_the_images'_correction_in_r²SCAN_eV": 0.32, "a_lower_form_one_hop_away": {"hop": "the vacancy moves", "barrier_in_r²SCAN_eV": 1.41, "formation_energy_eV": {"r²SCAN": 3.2, "HSE06": 3.27, "DD-PBE0": 4.07, "HISS": 4.04, "HSE06, relaxed": 3.28}, "notes": ["This site's list of hops leaves it out, as its search keeps only one for each place and each highest saddle.", "As an exception, this one was undone too, in r²SCAN at the lower cutoff, which showed no gain of the film's own of over 0.05 eV."]}, "formation_energy_at_the_chosen_site,_before_it_settles_eV": {"r²SCAN": 5.63, "HSE06": 6.05, "DD-PBE0": 6.94, "HISS": 7.39, "HSE06, relaxed": 6.1}}, {"charge": "+1", "starting_structures": "2, of which 1 gave electrons to the conduction band", "trapped_electrons": {"of_the_highest_filled_level": "Ga with 3 O has 24% (and gains 0.45 e), Ga with 3 O has 17% (and gains 0.32 e)", "closest_of_those_metals": "Ga–Ga at 3.07 Å, against 3.08 in the perfect film"}, "film's_change": {"furthest_move": "Zn by 0.32 Å", "bonds_broken": "1 Zn–O"}, "trapped_electrons'_Kohn–Sham_level_eV": {"r²SCAN": -1.46, "HSE06": -2.14, "DD-PBE0": -3.03, "HISS": -2.83, "HSE06, relaxed": -2.09}, "formation_energy_eV": {"r²SCAN": 5.48, "HSE06": 5.6, "DD-PBE0": 6.06, "HISS": 6.41, "HSE06, relaxed": 5.63}, "of_which_the_images'_correction_in_r²SCAN_eV": 0.11}, {"charge": "0", "starting_structures": "33", "trapped_electrons": {"of_the_highest_filled_level": "Ga with 3 O has 20% (and gains 0.73 e), Ga with 3 O has 15% (and gains 0.50 e)", "closest_of_those_metals": "Ga–Ga at 2.57 Å, against 3.08 in the perfect film"}, "film's_change": {"furthest_move": "Ga by 0.37 Å"}, "atoms_within_3.5_Å_xyz": "Ga -0.57 0.78 -1.13; Ga -0.28 -1.66 -0.38; In 1.64 0.60 1.67; O -2.46 0.83 -1.09; O 1.35 -1.46 2.08; O -0.05 0.45 -2.94; O 1.34 -2.56 -0.74; O -0.51 2.73 -1.16; O -1.60 -2.00 -1.62; O 1.51 2.61 0.93; O -0.88 -2.87 0.98; O 3.17 0.17 0.39; In -3.01 0.50 0.95; O -1.99 -0.42 2.48; O 0.29 1.11 3.22", "trapped_electrons'_Kohn–Sham_level_eV": {"r²SCAN": -1.43, "HSE06": -2.16, "DD-PBE0": -3.03, "HISS": -2.82, "HSE06, relaxed": -2.17}, "formation_energy_eV": {"r²SCAN": 4.4, "HSE06": 4.22, "DD-PBE0": 4.27, "HISS": 4.63, "HSE06, relaxed": 4.22}}], "level_(+2/0)_from_the_conduction_edge_eV": {"r²SCAN": 0.4, "HSE06": 0.2, "DD-PBE0": -0.2, "HISS": -0.13, "HSE06, relaxed": 0.17}, "that_level_with_the_lower_forms_one_hop_away_eV": {"r²SCAN": 0.6, "HSE06": 0.47, "DD-PBE0": 0.1, "HISS": 0.3, "HSE06, relaxed": 0.47}, "stable_charge_at_the_conduction_edge,_before_any_hop": {"r²SCAN": "+2", "HSE06": "+2", "DD-PBE0": "0", "HISS": "0", "HSE06, relaxed": "+2"}, "those_methods_agree_on_it": false, "levels_with_every_charge_at_the_chosen_site_eV": {"(+2/0)": {"r²SCAN": -0.61, "HSE06": -0.92, "DD-PBE0": -1.34, "HISS": -1.38, "HSE06, relaxed": -0.94}, "(+2/+1)": {"r²SCAN": -0.15, "HSE06": -0.45, "DD-PBE0": -0.88, "HISS": -0.98, "HSE06, relaxed": -0.47}, "(+1/0)": {"r²SCAN": -1.07, "HSE06": -1.39, "DD-PBE0": -1.79, "HISS": -1.77, "HSE06, relaxed": -1.41}}, "correlation_energy_U_there,_the_second_electron's_level_less_the_first's_eV": {"r²SCAN": -0.92, "HSE06": -0.93, "DD-PBE0": -0.91, "HISS": -0.79, "HSE06, relaxed": -0.94}, "notes": ["In DD-PBE0 and HISS, the other charge is the stable one after that hop."], "note_on_the_runs": "A run of rough relaxations has up to four, with the time of all and the steps of the longest.", "run_times": ["rough r²SCAN relaxations of a search, in our DFT code, 35 runs (167 to 168 atoms): 49 to 825 s each on 8 vCPUs (AMD EPYC, Intel Xeon).", "relaxations with a learned potential, and not DFT, 2 runs (167 atoms): 6 to 8 s each on one shared H100.", "r²SCAN relaxation and single point, in our DFT code, 7 runs (167 to 168 atoms): 199 to 514 s each on 8 vCPUs (AMD EPYC, Intel Xeon).", "single points in HSE06, DD-PBE0, HISS, with the search for lower states, in our DFT code, 5 runs (167 to 168 atoms): 37 to 138 s each on one H200.", "HSE06 relaxation and single point, in our DFT code, 5 runs (167 to 168 atoms): 20 to 59 s each on one H200.", "the molecule O₂ in each method, in our DFT code (2 atoms): 256 s on 8 vCPUs (AMD EPYC).", "r²SCAN force constants by finite differences, in our DFT code (168 atoms): 287 s on 8 vCPUs (AMD EPYC).", "r²SCAN saddle search and single point, in our DFT code (167 atoms): 284 s on 8 vCPUs (Intel Xeon).", "single points in HSE06, DD-PBE0, HISS, with the search for lower states, in our DFT code (167 atoms): 74 s on one H100.", "HSE06 relaxation and single point, in our DFT code (167 atoms): 23 s on one H100.", "rough r²SCAN relaxations of a search, in our DFT code, 14 runs (168 atoms): 133 to 1,237 s each on 4 vCPUs (AMD EPYC, Intel Xeon).", "single points in r²SCAN, HSE06, DD-PBE0, HISS, with the search for lower states, in our DFT code (168 atoms): 119 s on one H200.", "single points in HSE06, with the search for lower states, in our DFT code (168 atoms): 41 s on one H200."]}